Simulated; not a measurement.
{"formula": "Nb2MoMn", "space_group": "Pmma", "property": "orbital make-up of the electronic states", "method": {"name": "r²SCAN, with Löwdin's projections of the states", "program": "our DFT code", "known_error": "In our tests on 61 crystals, our DFT code and VASP agreed within 0.05 eV on a centre and 1 point on a share nine times in ten, but another choice of orbitals often changes a share by 10 to 60% of itself, and typically moves a centre by 0.1 eV, or by 0.3 for an early metal's d and 0.7 for a metal's p."}, "notes": ["Our DFT code projects the states on free atoms' orbitals, made orthogonal by Löwdin's method, and our own script averages over energy, so counts and shares are approximate.", "A shell's centre is the mean energy of the middle 80% of its filled states, over all its element's atoms, and its marks are the means around their 10% and 90% points. Its count includes its share of the bonds, so a formally empty shell has one too.", "Energies are from the Fermi level, and states are counted down to −12 eV, or −17 for Nb 4d and Mo 4d. A shell may have gaps between its marks, so its centre is a mean and needn't be a level. Weight in a distant band can pull a mark far out, and the centre too.", "Densities of states are of both spins, and are converged to about 5%, except beside narrow peaks and in dips. Those at the Fermi level are averaged over about 0.1 eV, so beside a steep edge they take in its tail.", "The rest of the states lies in shells that aren't named, such as most elements' outer s, or in no orbital, as between the atoms. Most metals' empty p shells aren't projected on, so their neighbours' counts and shares take in part of that weight.", "The remaining notes are on the crystal's structure and ground state.", "r²SCAN can give a metal moments that are too large, or that the real one lacks, and can choose the wrong order."], "structure": {"cell": {"a": 4.44, "b": 3.215, "c": 8.994}, "sites": [["Nb", "2e", 0.25, 0, 0.1233], ["Nb", "2e", 0.25, 0, 0.6249], ["Mo", "2f", 0.25, 0.5, 0.3688], ["Mn", "2f", 0.25, 0.5, 0.8829]], "relaxed_in": "r²SCAN", "starting_structure": "a calculated one from the Alexandria database"}, "values": {"filled_shells": {"Nb 4d": {"electrons_per_atom": 4.2, "centre_eV": -2.3, "lower_mark_eV": -4.0, "upper_mark_eV": -0.6}, "Mo 4d": {"electrons_per_atom": 5.3, "centre_eV": -2.18, "lower_mark_eV": -3.9, "upper_mark_eV": -0.7}, "Mn 3d": {"electrons_per_atom": 5.7, "centre_eV": -2.2, "lower_mark_eV": -3.6, "upper_mark_eV": -0.6}}, "states_at_the_fermi_level_per_eV_per_atom": 0.58, "mean_states_per_eV_per_atom_in_ranges_from_the_fermi_level": {"−1.5 to 0 eV": 1.11, "−0.3 to 0 eV": 0.72, "0 to 0.3 eV": 0.55, "0 to 1.5 eV": 0.74}, "shares_at_the_fermi_level_percent": {"Nb 4d": 39, "Mn 3d": 29, "Mo 4d": 15, "the rest": 16}, "states_at_the_fermi_level_per_eV_per_atom_of_its_element": {"Nb 4d": 0.46, "Mo 4d": 0.35, "Mn 3d": 0.67}}, "ground_state": {"method": "r²SCAN", "program": "our DFT code", "energy_above_hull_meV_per_atom": 67, "magnetic_order": "antiferromagnetic"}, "notes_on_the_results": {"notes": ["Within 1.5 eV of the Fermi level the density of states, per eV and atom and averaged over about 0.1 eV, is highest (1.32) at the lower end of that range. Within 1.5 eV of the Fermi level it is lowest (0.56) at +0.05 eV."]}, "run_times": {"this_property": ["Our DFT code, r²SCAN single point with density of states (16 atoms, 264 k-points, 1,200-point k-mesh for the density of states, spin-polarised): 2.4 min on 16 vCPUs (AMD EPYC)."]}}